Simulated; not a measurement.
{"material": "amorphous Si₇₁Al₂₉ oxynitride with 5% N", "family": "silicate glasses and oxynitrides", "design": {"base": "Si", "second": "Al", "second_percent": 29, "third": null, "third_percent": 0, "fourth": null, "fourth_percent": 0, "nitrogen": 5}, "nominal_atomic_percent": {"Al": 10.32, "N": 3.22, "O": 61.19, "Si": 25.27}, "method": "One cell of this glass, which learned potentials quenched from the melt and DFT then relaxed. One cell's values scatter about the glass's. Springs kept the hot anions from pairing. So fast a quench leaves more disorder than a real glass has, and the composition may really crystallise or unmix. VASP then calculated the cells in r²SCAN+rVV10 at one k-point, without spin. A cell counts as relaxed if no force is over 0.15 eV/Å. A learned potential proposes how the ions follow a strain or a field, and directions in which it slides are pinned. That can leave one cell's modulus a fifth too high. The moduli are Voigt's averages, an upper bound. Neighbours are counted within 1.32 times the cation's usual distance to its three nearest anions, and their means are over the cations. The mean bond length averages each kind of bond's median. The formation energy is from the elements' crystals and molecules, whose runs had their own cutoff and k-meshes, with no correction. The electrons' responses are plain r²SCAN's. The spectrum is of independent electrons on a finer mesh, with the empty bands raised by HSE06's shift. Tauc's line is fitted where α is 30,000 to 200,000 per cm, and no gap is given where it ends well below the cells' lowest transitions. The index is at 633 nm, from ε∞ in a finite field, with that spectrum's dispersion.", "check_against_measurements": {"summary": "Against measurements on dense films and bulk glasses of oxides and oxynitrides, this method's mean error, and its root-mean-square error in a change, were: density 1% low and 5% (45 cases); Young's modulus 18% low and 21% (29 cases); index 1% high and 3% (34 cases); dielectric constant κ 3% low and 37% (76 cases); Tauc gap 13% low and 23% (31 cases, and 1 with no value). Over amorphous materials of all sorts, they were 1% high and 2% for 50 bond lengths, and 1% high and 13% for 53 coordination numbers. No formation energy or thermal conductivity was compared.", "properties": {"density": {"bar": "met", "least_change_taken_as_resolved": "12%"}, "Young's modulus": {"bar": "missed, with an error in a change of 21% (23% among films), against a bar of 11% and 64% for predicting no change", "least_change_taken_as_resolved": "26%"}, "refractive index": {"bar": "missed, with an error in a change of 4.1% among films, against a bar of 3.5% and 19% for predicting no change", "least_change_taken_as_resolved": "7%"}, "dielectric constant κ": {"bar": "missed, with an error in a change of 37% (45% among films), against a bar of 15% and 90% for predicting no change", "least_change_taken_as_resolved": "57%"}, "Tauc gap": {"bar": "missed, with an error in a change of 23%, against a bar of 9% and 39% for predicting no change", "least_change_taken_as_resolved": "26%"}, "mean bond length": {"bar": "missed, with an error in a change of 2.7% among films, against a bar of 2% and 22% for predicting no change", "least_change_taken_as_resolved": "4%"}, "mean coordination number": {"bar": "missed, with an error in a change of 13% (15% among films), against a bar of 10% and 69% for predicting no change", "least_change_taken_as_resolved": "17%"}}}, "atoms_in_the_cell": {"Al": 11, "N": 3, "O": 62, "Si": 25}, "density_g_per_cm3": 2.319, "youngs_modulus_gpa": 70.155, "mean_coordination": 4.028, "mean_bond_length_angstrom": 1.672, "formation_energy_ev_per_atom": -2.892, "bulk_modulus_gpa": 37.558, "shear_modulus_gpa": 29.509, "failures": [], "structure_from_the_learned_potential": {"cubic_cell_side_angstrom": 11.351, "positions_angstrom": {"Al": [[1.503, 7.694, 3.385], [3.855, 4.965, 7.499], [6.911, 6.691, 11.212], [2.389, 3.066, 6.53], [9.052, 0.494, 1.591], [3.675, 2.397, 9.389], [1.238, 6.19, 6.37], [10.156, 4.49, 7.302], [5.49, 6.162, 9.078], [6.433, 9.111, 8.943], [2.411, 2.775, 0.915]], "N": [[5.595, 5.536, 7.408], [8.535, 5.561, 7.053], [9.692, 9.881, 9.28]], "O": [[3.274, 3.826, 2.065], [9.144, 0.068, 11.313], [6.795, 3.875, 5.706], [7.636, 8.908, 7.726], [0.424, 10.111, 5.538], [9.41, 10.37, 6.562], [9.603, 2.291, 1.359], [0.918, 10.462, 10.353], [6.319, 5.101, 10.291], [8.895, 8.561, 2.577], [0.789, 3.158, 1.17], [7.671, 4.088, 1.813], [8.958, 7.587, 5.091], [6.276, 7.526, 9.77], [8.624, 6.018, 3.123], [10.078, 10.819, 2.489], [10.818, 5.357, 8.7], [2.517, 4.908, 6.266], [6.055, 7.392, 1.129], [3.773, 5.667, 9.222], [0.417, 1.63, 9.796], [4.612, 8.808, 2.756], [7.825, 1.663, 6.62], [1.39, 5.759, 10.365], [7.05, 10.175, 10.143], [1.371, 7.571, 5.25], [2.907, 3.563, 10.627], [10.047, 7.937, 7.361], [3.598, 3.25, 7.835], [9.847, 2.715, 8.288], [9.983, 3.422, 5.918], [5.317, 2.616, 9.878], [10.238, 4.788, 1.56], [0.892, 2.96, 7.411], [7.353, 3.462, 8.408], [6.69, 7.632, 3.724], [4.912, 9.314, 8.138], [3.128, 2.045, 5.353], [2.821, 0.895, 9.277], [5.794, 1.66, 4.865], [11.296, 0.534, 7.464], [2.259, 1.104, 0.401], [3.556, 5.856, 0.501], [1.551, 6.78, 7.937], [8.453, 6.236, 0.394], [10.855, 3.018, 3.489], [0.154, 8.505, 2.807], [2.141, 6.262, 2.743], [4.463, 0.126, 6.576], [10.501, 9.107, 0.484], [2.48, 9.243, 4.057], [2.656, 9.515, 6.777], [7.72, 2.91, 10.917], [4.772, 9.191, 5.398], [0.105, 7.915, 9.778], [8.164, 0.841, 9.015], [10.884, 5.834, 6.105], [10.462, 0.96, 5.02], [4.093, 11.285, 3.961], [7.439, 1.265, 1.735], [4.676, 6.077, 2.889], [8.361, 2.299, 4.193]], "Si": [[2.862, 5.222, 10.55], [10.71, 11.188, 6.123], [1.692, 9.177, 5.561], [4.111, 9.674, 3.998], [10.291, 9.268, 2.081], [8.322, 2.085, 8.08], [10.798, 3.328, 1.91], [5.526, 7.441, 2.614], [7.948, 2.652, 1.153], [4.27, 9.876, 6.818], [8.299, 7.504, 3.626], [8.74, 5.341, 1.683], [9.508, 6.774, 6.366], [4.345, 1.003, 5.194], [9.932, 2.456, 4.685], [8.474, 10.897, 9.995], [11.004, 9.375, 10.316], [7.172, 2.358, 5.289], [0.007, 1.92, 8.276], [9.188, 9.267, 7.756], [6.603, 3.511, 9.953], [3.388, 5.434, 2.102], [0.527, 6.478, 9.168], [1.616, 0.599, 10.349], [7.046, 4.852, 6.958]]}}, "structure_relaxed_by_dft": {"cubic_cell_side_angstrom": 11.333, "positions_angstrom": {"Al": [[1.496, 7.669, 3.384], [3.838, 4.971, 7.474], [6.912, 6.668, 11.183], [2.381, 3.063, 6.51], [9.046, 0.502, 1.597], [3.675, 2.388, 9.359], [1.228, 6.162, 6.353], [10.116, 4.487, 7.302], [5.476, 6.15, 9.065], [6.411, 9.096, 8.946], [2.424, 2.752, 0.91]], "N": [[5.57, 5.547, 7.385], [8.512, 5.574, 7.051], [9.671, 9.862, 9.274]], "O": [[3.287, 3.795, 2.059], [9.135, 0.09, 11.297], [6.791, 3.884, 5.676], [7.616, 8.896, 7.727], [0.419, 10.1, 5.524], [9.383, 10.366, 6.552], [9.598, 2.293, 1.376], [0.919, 10.436, 10.324], [6.315, 5.087, 10.268], [8.859, 8.577, 2.568], [0.807, 3.149, 1.164], [7.671, 4.103, 1.81], [8.957, 7.599, 5.081], [6.262, 7.512, 9.76], [8.639, 6.033, 3.108], [10.078, 10.813, 2.494], [10.784, 5.34, 8.699], [2.51, 4.896, 6.233], [6.07, 7.339, 1.142], [3.766, 5.645, 9.21], [0.413, 1.63, 9.79], [4.602, 8.773, 2.748], [7.801, 1.662, 6.596], [1.382, 5.733, 10.361], [7.038, 10.151, 10.15], [1.352, 7.551, 5.245], [2.909, 3.543, 10.604], [10.044, 7.938, 7.351], [3.594, 3.252, 7.812], [9.822, 2.707, 8.276], [9.952, 3.425, 5.918], [5.312, 2.595, 9.864], [10.243, 4.789, 1.552], [0.891, 2.963, 7.406], [7.342, 3.444, 8.403], [6.677, 7.612, 3.739], [4.897, 9.313, 8.136], [3.103, 2.036, 5.328], [2.812, 0.891, 9.241], [5.775, 1.666, 4.843], [11.278, 0.534, 7.457], [2.266, 1.084, 0.399], [3.555, 5.834, 0.509], [1.548, 6.738, 7.927], [8.468, 6.237, 0.368], [10.858, 3.038, 3.493], [0.138, 8.475, 2.817], [2.134, 6.235, 2.744], [4.448, 0.136, 6.558], [10.487, 9.098, 0.488], [2.47, 9.211, 4.048], [2.643, 9.495, 6.768], [7.717, 2.899, 10.907], [4.754, 9.172, 5.392], [0.11, 7.899, 9.764], [8.137, 0.827, 8.989], [10.855, 5.821, 6.102], [10.448, 0.971, 5.011], [4.084, 11.26, 3.939], [7.434, 1.268, 1.75], [4.67, 6.047, 2.905], [8.352, 2.308, 4.171]], "Si": [[2.859, 5.203, 10.538], [10.688, 11.177, 6.113], [1.677, 9.155, 5.552], [4.1, 9.648, 3.982], [10.274, 9.258, 2.084], [8.295, 2.076, 8.06], [10.801, 3.33, 1.908], [5.521, 7.41, 2.62], [7.942, 2.657, 1.165], [4.256, 9.868, 6.811], [8.286, 7.51, 3.622], [8.748, 5.352, 1.667], [9.492, 6.778, 6.357], [4.33, 1.003, 5.168], [9.92, 2.468, 4.678], [8.457, 10.883, 9.989], [10.987, 9.359, 10.298], [7.157, 2.361, 5.263], [0.003, 1.923, 8.27], [9.168, 9.26, 7.746], [6.602, 3.492, 9.935], [3.387, 5.406, 2.109], [0.521, 6.455, 9.165], [1.618, 0.589, 10.325], [7.019, 4.892, 6.903]]}}, "run_times": ["melt and quench on the learned potential PET-MAD-S 1.6 (with VASP's single points, to correct its pressure), 6 runs (96 to 104 atoms): 5,359 to 6,690 s each on 4 vCPUs (AMD EPYC).", "r²SCAN+rVV10 relaxation in VASP, 6 runs (96 to 104 atoms): 336 to 793 s each on 16 vCPUs (AMD EPYC).", "r²SCAN response to a field in VASP, 4 runs (96 to 104 atoms): 1,276 to 1,580 s each on 16 vCPUs (AMD EPYC).", "r²SCAN response to a field in VASP (again, by damped steps, as the Born charges had missed their sum rule), 2 runs (101 atoms): 1,974 to 2,519 s each on 16 vCPUs (AMD EPYC).", "r²SCAN+rVV10 force constants in VASP, 4 runs (96 to 104 atoms): 388 to 665 s each on 16 vCPUs (AMD EPYC, Intel Xeon).", "r²SCAN+rVV10 elastic constants in VASP, 5 runs (96 to 104 atoms): 566 to 1,041 s each on 16 vCPUs (AMD EPYC, Intel Xeon).", "HSE06 levels in VASP, 4 runs (96 to 104 atoms): 95 to 304 s each on 16 vCPUs (AMD EPYC, Intel Xeon).", "r²SCAN optical spectrum in VASP, 4 runs (96 to 104 atoms): 477 to 867 s each on 16 vCPUs (AMD EPYC).", "r²SCAN+rVV10 elastic constants in VASP, with no result: 765 s on 16 vCPUs (AMD EPYC)."]}